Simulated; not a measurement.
{"formula": "Zr4Ni2Al5", "space_group": "P2/m", "property": "electric field gradients and quadrupole couplings", "method": {"name": "r²SCAN", "program": "our DFT code", "known_error": "In our tests on 74 crystals, 83 quadrupole couplings of various elements lay typically 10% from the measured ones, and within 25% four times in five, though small ones can be far off."}, "notes": ["The gradients are for atoms at rest. Vzz is the tensor's principal value of largest size. A coupling is the size of eQVzz/h, for the isotope's tabulated quadrupole moment Q (Stone, IAEA, INDC(NDS)-0833, 2021). A site's number counts its element's sites in the structure's order.", "The gradient at Ni is less sure than the known error says. In our repeats of gradients over 0.3 × 10²¹ V/m² that passed our other checks, our DFT code's and VASP's sizes differed by over a quarter at 17 of 48 sites of Ni and 12 of 44 of Ir, against 4% of all others."], "caution": "Some of these results are doubtful; see the notes after them.", "values": {"sites": {"Zr1": {"Vzz_1e21_V_per_m2": 3.61, "asymmetry": 0.7, "isotope": "91Zr", "quadrupole_coupling_size_MHz": 15.4, "highest_NQR_line_MHz": 4.27}, "Zr2": {"Vzz_1e21_V_per_m2": -4.07, "asymmetry": 0.62, "isotope": "91Zr", "quadrupole_coupling_size_MHz": 17.3, "highest_NQR_line_MHz": 4.89}, "Ni": {"Vzz_1e21_V_per_m2": 5.85, "asymmetry": 0.51, "isotope": "61Ni", "quadrupole_coupling_size_MHz": 22.9, "highest_NQR_line_MHz": 12.0}, "Al1": {"Vzz_1e21_V_per_m2": -3.18, "asymmetry": 0.26, "Vzz_axis": "at 59° to its shortest bond (to Al)", "isotope": "27Al", "quadrupole_coupling_size_MHz": 11.3, "highest_NQR_line_MHz": 3.34}, "Al2": {"Vzz_1e21_V_per_m2": -2.1, "asymmetry": 0.35, "Vzz_axis": "at 17° to its shortest bond (to Ni)", "isotope": "27Al", "quadrupole_coupling_size_MHz": 7.44, "highest_NQR_line_MHz": 2.18}, "Al3": {"Vzz_1e21_V_per_m2": -1.9, "asymmetry": 0.64, "Vzz_axis": "at 20° to its shortest bond (to Ni)", "isotope": "27Al", "quadrupole_coupling_size_MHz": 6.73, "highest_NQR_line_MHz": 1.89}}}, "structure": {"cell": {"a": 6.958, "b": 3.223, "c": 8.725, "beta": 94.23}, "sites": [["Zr", "2m", 0.2655, 0, 0.5572], ["Zr", "2m", 0.3276, 0, 0.1355], ["Ni", "2n", 0.4293, 0.5, 0.3636], ["Al", "1b", 0, 0.5, 0], ["Al", "2n", 0.0502, 0.5, 0.3135], ["Al", "2n", 0.3195, 0.5, 0.8448]], "relaxed_in": "r²SCAN", "starting_structure": "a guess, made by putting other elements into a structure that a learned potential had relaxed, and scaling its cell"}, "ground_state": {"method": "r²SCAN", "program": "our DFT code", "energy_above_hull_meV_per_atom": 147, "magnetic_order": "none"}, "notes_on_the_results": {"notes": ["By Löwdin's projections, Al1's p orbital along the axis of Vzz holds 0.90 electrons, and the two across it 0.70 each on average; Al2's p orbital along the axis of Vzz holds 0.90 electrons, and the two across it 0.75 each on average; Al3's p orbital along the axis of Vzz holds 0.88 electrons, and the two across it 0.75 each on average. These counts move charge from anions to cations, so they compare only between sites with like neighbours, and to about 0.03 electron. In our tests such counts followed large changes of a gradient, but not always those of about 10%.", "At Zr1, Zr2 and Ni, a coarser mesh of k-points may change the gradient by up to a quarter, or by 0.04 × 10²¹ V/m² where it is small."]}, "run_times": {"this_property": ["Our DFT code, r²SCAN single point with electric field gradients, 2 runs (11 atoms): 10 s (448 k-points) and 19 s (900 k-points) on 16 vCPUs (AMD EPYC).", "Our DFT code, r²SCAN single point (11 atoms, 448 k-points): 14 s on 16 vCPUs (AMD EPYC).", "Together these used 11 vCPU-minutes."]}}